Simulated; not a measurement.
{"formula": "SrCdZnO3", "space_group": "P2_1/m", "property": "band gap", "method": {"name": "HSE06, without phonons or spin–orbit coupling, but for the values that name the coupling", "program": "dft", "known_error": "In our tests on 31 oxides and halides of Zn, Cd, Ga, In, Ge, Sn or Sb, HSE06's gap was nearly always narrower than the measured one, by 0.55 eV on average."}, "values": {"band_gap_eV": 2.65, "gap_type": "direct", "valence_top_at": "Γ", "conduction_bottom_at": "Γ", "least_direct_gap_eV": 2.65, "band_gap_with_spin_orbit_eV": 2.65}, "structure": {"cell": {"a": 5.785, "b": 3.316, "c": 8.442, "beta": 94.64}, "sites": [["Sr", "2e", 0.2003, 0.25, 0.1849], ["Cd", "2e", 0.7444, 0.25, 0.4526], ["Zn", "2e", 0.2935, 0.25, 0.8356], ["O", "2e", 0.0261, 0.25, 0.661], ["O", "2e", 0.5165, 0.25, 0.6698], ["O", "2e", 0.7566, 0.25, 0.0456]], "relaxed_in": "r²SCAN", "starting_structure": "a calculated one from the Alexandria database"}, "ground_state": {"method": "r²SCAN", "program": "dft", "energy_above_hull_meV_per_atom": 42, "band_gap_eV": 1.72, "magnetic_order": "none"}, "notes_on_the_results": {"notes": ["Spin–orbit coupling doesn't change the gap in r²SCAN on this structure, and so is taken not to change HSE06's."]}, "run_times": {"this_property": ["HSE06 single point with band energies (12 atoms, 72 k-points, bands at 2 k-points): 28 s on 16 vCPUs (Intel Xeon).", "r²SCAN+SOC single point with band energies (12 atoms, 60 k-points, with a search for the band edges over many further k-points): 9 s on 16 vCPUs (Intel Xeon).", "Together these used 9.9 vCPU-minutes.", "Of these, the runs added for a study of the band edges with spin–orbit coupling (methods run: r²SCAN+SOC) used 2.4 vCPU-minutes.", "A calculation may also rest on runs that weren't added for it."]}}